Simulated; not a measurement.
{"formula": "CuMg2GaS4", "space_group": "I-42m", "property": "shifts of the vibrations at Γ with pressure", "method": {"name": "harmonic modes at Γ, from force constants by perturbation theory in r²SCAN, in cells with 2% less and more volume, with the shape and atoms relaxed", "program": "The DFT code, with our own scripts for the modes and their slopes", "known_error": "In our tests on 14 insulators without moments, half of 62 measured slopes, all under 10 cm⁻¹ per GPa, were met within 0.4, and nine in ten within 1.1."}, "notes": ["A Grüneisen parameter is −d ln ν/d ln V, and a slope is that times the frequency over the bulk modulus, both at zero pressure and 0 K.", "In our tests, two codes' Grüneisen parameters differed by up to 0.15 for lines above 170 cm⁻¹, and mostly by up to 0.4 for those from 90 to 150, and none under 90 was compared. For a line near 90 cm⁻¹ that pressure softens fast, they were −5.9 and −4.4.", "Polar modes are taken at their transverse frequencies.", "The remaining notes are on the crystal's structure and ground state.", "r²SCAN puts Cu's and Ag's filled d levels too high, so such a compound's gap is typically 0.6 to 1.1 eV too narrow, and can close."], "values": {"highest_mode_slope_cm-1_per_GPa": 9.4, "highest_mode_gruneisen_parameter": 1.75, "least_gruneisen_parameter_of_modes_from_50_cm-1": -0.4, "modes": [{"frequency_cm-1": 88, "symmetry": "B2", "allowed_in": "Raman and infrared", "gruneisen_parameter": 1.2, "slope_cm-1_per_GPa": 1.6, "kinetic_energy_and_motion": "Cu 66%, Ga 24%"}, {"frequency_cm-1": 92, "symmetry": "E", "allowed_in": "Raman and infrared", "gruneisen_parameter": -0.1, "slope_cm-1_per_GPa": -0.2, "kinetic_energy_and_motion": "Cu 53%, S 26%, Mg 21%"}, {"frequency_cm-1": 142, "symmetry": "E", "allowed_in": "Raman and infrared", "gruneisen_parameter": -0.2, "slope_cm-1_per_GPa": -0.4, "kinetic_energy_and_motion": "Ga 45%, S 26%, Mg 20%"}, {"frequency_cm-1": 150, "symmetry": "B1", "allowed_in": "Raman", "gruneisen_parameter": -0.4, "slope_cm-1_per_GPa": -0.9, "kinetic_energy_and_motion": "Mg 58%, S 42%"}, {"frequency_cm-1": 207, "symmetry": "E", "allowed_in": "Raman and infrared", "gruneisen_parameter": 1.66, "slope_cm-1_per_GPa": 4.9, "kinetic_energy_and_motion": "S 55%, Mg 27%, Cu 17%; stretches Cu–S"}, {"frequency_cm-1": 211, "symmetry": "B2", "allowed_in": "Raman and infrared", "gruneisen_parameter": 1.42, "slope_cm-1_per_GPa": 4.3, "kinetic_energy_and_motion": "S 51%, Ga 30%; stretches Cu–S"}, {"frequency_cm-1": 279, "symmetry": "A1", "allowed_in": "Raman", "gruneisen_parameter": 1.66, "slope_cm-1_per_GPa": 6.6, "kinetic_energy_and_motion": "S 100%; stretches Cu–S"}, {"frequency_cm-1": 280, "symmetry": "A2", "allowed_in": "neither Raman nor infrared", "gruneisen_parameter": 1.16, "slope_cm-1_per_GPa": 4.6, "kinetic_energy_and_motion": "S 100%"}, {"frequency_cm-1": 315, "symmetry": "E", "allowed_in": "Raman and infrared", "gruneisen_parameter": 1.3, "slope_cm-1_per_GPa": 5.8, "kinetic_energy_and_motion": "S 49%, Ga 28%, Mg 23%; stretches Ga–S"}, {"frequency_cm-1": 327, "symmetry": "B2", "allowed_in": "Raman and infrared", "gruneisen_parameter": 1.44, "slope_cm-1_per_GPa": 6.7, "kinetic_energy_and_motion": "S 59%, Ga 22%, Mg 19%; stretches Ga–S"}, {"frequency_cm-1": 334, "symmetry": "A1", "allowed_in": "Raman", "gruneisen_parameter": 1.15, "slope_cm-1_per_GPa": 5.5, "kinetic_energy_and_motion": "S 100%; stretches Ga–S"}, {"frequency_cm-1": 350, "symmetry": "E", "allowed_in": "Raman and infrared", "gruneisen_parameter": 1.71, "slope_cm-1_per_GPa": 8.6, "kinetic_energy_and_motion": "Mg 49%, S 48%"}, {"frequency_cm-1": 355, "symmetry": "B2", "allowed_in": "Raman and infrared", "gruneisen_parameter": 1.53, "slope_cm-1_per_GPa": 7.8, "kinetic_energy_and_motion": "Mg 57%, S 41%"}, {"frequency_cm-1": 356, "symmetry": "E", "allowed_in": "Raman and infrared", "gruneisen_parameter": 1.63, "slope_cm-1_per_GPa": 8.3, "kinetic_energy_and_motion": "S 54%, Mg 45%"}, {"frequency_cm-1": 375, "symmetry": "B1", "allowed_in": "Raman", "gruneisen_parameter": 1.75, "slope_cm-1_per_GPa": 9.4, "kinetic_energy_and_motion": "S 58%, Mg 42%"}], "bulk_modulus_GPa": 70, "percent_change_of_axes_for_1_percent_of_volume": {"a": 0.36, "c": 0.29}}, "structure": {"cell": {"a": 5.494, "c": 10.919}, "sites": [["Cu", "2a", 0, 0, 0], ["Mg", "4d", 0, 0.5, 0.25], ["Ga", "2b", 0, 0, 0.5], ["S", "8i", 0.2464, 0.2464, 0.384]], "relaxed_in": "r²SCAN", "starting_structure": "a calculated one, made by putting other elements into a structure from the Materials Project or the Crystallography Open Database and relaxing it with the learned potential PET-OMat"}, "ground_state": {"method": "r²SCAN", "program": "dft", "energy_above_hull_meV_per_atom": 38, "magnetic_order": "none"}, "notes_on_the_results": {"notes": ["A separate calculation of its harmonic spectrum, by frozen waves, found no imaginary mode at its own wavevectors."]}, "run_times": {"this_property": ["r²SCAN relaxation in a fixed cell, 5 runs (8 atoms, 245 k-points): from 9 s (1 step) to 17 s (3 steps) on 4 vCPUs (AMD EPYC), summing to 59 s.", "r²SCAN DFPT Γ-point phonons with their ground state, 3 runs (8 atoms, 5×5×5 k-mesh): 14 to 17 s each on 16 vCPUs (AMD EPYC), summing to 45 s.", "Together these used 16 vCPU-minutes."]}}